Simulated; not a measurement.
{"formula": "La2ZnSn", "space_group": "P2_1/m", "property": "altermagnetism and spin splitting", "method": {"name": "r²SCAN", "program": "dft", "known_error": "Its classing of a given order agreed with a second analysis for all 137 antiferromagnets in our tests, so it is as sure as the calculated order and structure."}, "notes": ["In the calculated order, spins are parallel out to 6.42 Å, and opposed in all of the La1–La1 pairs at 7.45 Å and in none at 7.47 Å. An element's sites are numbered as they come in the structure. The real crystal's pattern can be another.", "The values leave out spin–orbit coupling.", "The remaining notes are on the crystal's structure and ground state.", "r²SCAN can give a metal moments that are too large, or that the real one lacks, and can choose the wrong order."], "values": {"is_altermagnet": false, "largest_spin_moment_within_a_sphere_μB": 0.24}, "structure": {"cell": {"a": 6.42, "b": 4.42, "c": 9.119, "beta": 110.4}, "sites": [["La", "2e", 0.203, 0.25, 0.4164], ["La", "2e", 0.7256, 0.25, 0.9394], ["Zn", "2e", 0.153, 0.25, 0.7863], ["Sn", "2e", 0.6379, 0.25, 0.2909]], "relaxed_in": "r²SCAN", "starting_structure": "a calculated one from the Alexandria database"}, "ground_state": {"method": "r²SCAN", "program": "dft", "energy_above_hull_meV_per_atom": 53, "magnetic_order": "antiferromagnetic"}, "notes_on_the_results": {"notes": ["It isn't an altermagnet, since a translation takes one spin's atoms to the other's, which makes the two spins' bands the same at every k-point. None of the orders that were searched is one."]}}